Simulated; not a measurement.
{"formula": "BaLa5Zn4", "space_group": "P4/mmm", "property": "magnetic moments under pressure", "method": {"name": "r²SCAN, from cells of slightly less and more volume with the shape and atoms relaxed, at 0 K", "program": "dft", "known_error": "In our tests of r²SCAN on three strongly magnetic metals, the net moment's fall with pressure was within 12% of the measured one in two of them, but three times too small in YFe₂, and in 29 crystals whose d ln m/d ln V was 1 or more, another meta-GGA found no magnetic order in half, and typically differed by a factor of two in the rest."}, "caution": "The crystal's structure or ground state is in some doubt; see the notes after the results.", "structure": {"cell": {"a": 3.81, "c": 21.323}, "sites": [["Ba", "1a", 0, 0, 0], ["La", "1d", 0.5, 0.5, 0.5], ["La", "2h", 0.5, 0.5, 0.1619], ["La", "2h", 0.5, 0.5, 0.3264], ["Zn", "2g", 0, 0, 0.2403], ["Zn", "2g", 0, 0, 0.4128]], "relaxed_in": "r²SCAN", "starting_structure": "a calculated one from the Alexandria database"}, "values": {"log_moment_slope_with_log_volume": 2.04, "hydrostatic_bulk_modulus_GPa": 28.6}, "ground_state": {"method": "r²SCAN", "program": "dft", "energy_above_hull_meV_per_atom": 39, "magnetic_order": "ferromagnetic", "kind_of_order_is_decided_in_this_method": false}, "notes_on_the_results": {"notes": ["With 2% less and more volume (steps of 0.02 in ln V), and the shape and atoms relaxed, in the same magnetic order, the pressure changes by +0.60 and −0.55 GPa, which is a bulk modulus of 28.6 GPa. Each 1% of volume changes a by 0.23% and c by 0.55%.", "The integral of the spin density's size, which is 0.22 μB per atom, changes by −4.12% when squeezed and by +4.05% when stretched, so d ln m/d ln V is 2.04. The net moment changes by −0.060 and +0.053 μB per formula unit.", "The remaining notes are on the crystal's structure and ground state.", "The magnetic order is undecided, since the lowest states are too close to rank with confidence. DFT often gives a metal weak moments that the real one lacks, so this one's may not be real."]}, "run_times": {"this_property": ["r²SCAN relaxation in a fixed cell, 7 runs (10 atoms, 324 k-points, spin-polarised): from 23 s (1 step) to 2.0 min (3 steps) on 16 vCPUs, summing to 6.7 min."]}}